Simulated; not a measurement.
{"formula": "Ba2LaIrO6", "space_group": "P4_2/m", "property": "magnetic ordering temperature, exchange couplings and magnons", "method": {"name": "r²SCAN fit to collinear orders' energies, with a classical Monte Carlo", "program": "The DFT code and UppASD 6.0.2", "known_error": "On insulators in our tests, it came within a quarter of the measured ordering temperature for 8 of 17, and was mostly too high."}, "notes": ["The couplings are from the energies of collinear orders, with the relaxed crystal held. 14 runs were made, in cells of up to 80 atoms. The k-meshes have 16 to 36 points.", "The Curie–Weiss temperature is much rougher than an ordering temperature, and can have the wrong sign where couplings compete.", "A coupling's neighbours are the number of such pairs that an atom of its first site has, on average.", "With the same couplings, quantum spins S would have mean-field and Curie–Weiss temperatures (S + 1)/S times as large as these classical ones.", "The values leave out spin–orbit coupling.", "The remaining notes are on the crystal's structure and ground state.", "The crystal's structure is within 0.1 Å of space group I4/m.", "The ground state's band edges weren't searched for again with spin–orbit coupling, so its gap with that may be too wide. The ground state's two gaps alone don't show whether spin–orbit coupling has inverted the bands.", "The magnetic orders were compared without spin–orbit coupling, which is strong on Ir, and can change which is lowest.", "r²SCAN can choose the wrong magnetic order, or give one to a crystal that really has none."], "caution": "Some of these results are doubtful; see the notes after them.", "values": {"neel_temperature_K": 37, "mean_field_temperature_K": 91, "curie_weiss_temperature_K": 30, "model_keeps_the_order": true, "magnon_bandwidth_meV": 38, "fastest_magnon_speed_km_per_s": 24, "mean_spins_with_what_they_induce_μB": {"Ir": 2.0}, "chief_couplings": [{"pair": "Ir–Ir", "distance_Å": 6.03, "neighbours": 4, "spins": "opposed", "J_meV": -5.59}, {"pair": "Ir–Ir", "distance_Å": 6.08, "neighbours": 8, "spins": "half opposed", "J_meV": 3.63}, {"pair": "Ir–Ir", "distance_Å": 8.53, "neighbours": 2, "spins": "parallel", "J_meV": 0.55}]}, "structure": {"cell": {"a": 6.032, "c": 8.661}, "sites": [["Ba", "2e", 0, 0, 0.25], ["Ba", "2f", 0.5, 0.5, 0.25], ["La", "2c", 0, 0.5, 0], ["Ir", "2d", 0, 0.5, 0.5], ["O", "4i", 0, 0.5, 0.2697], ["O", "4j", 0.2347, 0.1948, 0], ["O", "4j", 0.3127, 0.7417, 0]], "relaxed_in": "r²SCAN", "starting_structure": "a calculated one from the Materials Project"}, "ground_state": {"method": "r²SCAN", "program": "dft", "energy_above_hull_meV_per_atom": 0, "magnetic_order": "antiferromagnetic"}, "notes_on_the_results": {"notes": ["They are fitted to E = −Σ J e·e over pairs of unit vectors, so a positive J favours parallel spins. There are 6 couplings, out to 8.7 Å, which take in those of longer bonds. Of the couplings, 2 are too small to tell from none, and taken as none. The fit misses the energies by 0.47 meV per spin, where those energies span 37 meV per spin. So large a misfit could hide weak couplings that matter, so the results are rough.", "All of one atom's couplings add up to: Ir +23.5 meV. In such a sum each counts as positive where it favours this order. In the model, parallel spins lie 7.8 meV per spin above this order, with the structure held.", "In the model this order is stable against every small turn, so no spiral, canting or other order lies lower.", "In one direction its order has next to no stiffness, since its layers or chains are hardly coupled or since couplings cancel, and a lone layer or chain of such spins never quite orders. So the Monte Carlo's figure is only an estimate: the temperature at which the order spreads across the finite sample that was simulated, or across one of its layers. Whether and where the real crystal orders would depend on its anisotropy and on quantum fluctuations, which are left out. Couplings that oppose this order cancel 38% of those that favour it. The Monte Carlo's figure is sensitive to errors in that share.", "The magnons are from linear spin-wave theory without anisotropy. The lowest branch's long waves travel at up to 10 km/s. Another branch, with little or no gap, reaches 24 km/s, by the same theory in our own scripts. The second is taken as the magnons' speed.", "The remaining notes are on the crystal's structure and ground state.", "The crystal's relaxation began in space group P2_1/c with 20 atoms in the primitive cell, and ended within 0.03 Å of the higher symmetry of space group P4_2/m.", "Without a U, the gap in r²SCAN of a compound with moments on an open d shell can be several times too narrow.", "By the formula's charges, its Ir has four 5d electrons, and in an octahedron spin–orbit coupling usually leaves such an ion with no moment (J = 0). So the real crystal may well have no moments on Ir, and no order of them. In our tests K₂OsBr₆ and Ba₂YIrO₆ kept their moments even with the coupling, though both are really non-magnetic (Warzanowski et al., doi:10.1103/PhysRevB.108.125120, 2023; and Hammerath et al., arXiv:1707.06027, 2017)."]}, "run_times": {"this_property": ["r²SCAN single point, 14 runs (spin-polarised): from 29 s (40 atoms, 36 k-points) to 4.1 min (80 atoms, 18 k-points) on 16 vCPUs (AMD EPYC), summing to 19 min.", "UppASD, classical Heisenberg Monte Carlo temperature scan with the model's ground state and spin waves (4 spins and 28 couplings per cell, supercells of some thousands of spins): 21 s on 16 vCPUs (Intel Xeon).", "Together these used 5.1 vCPU-hours."]}}